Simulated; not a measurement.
{"formula": "Mg3In2Ga", "space_group": "Cmmm", "property": "plasma frequency and Fermi velocity", "method": {"name": "r²SCAN", "program": "The DFT code and BoltzTraP2 26.3.1", "known_error": "In our tests on 28 metals, its plasma frequencies missed the measured ones by 13% in the median and were mostly too high, most of all in the magnets Fe and FeSn, at 1.7 and 2.6 times the measured."}, "notes": ["BoltzTraP2 interpolated the bands from 7051 irreducible k-points. The sums over the Fermi surface are at 300 K, without spin–orbit coupling. The plasma frequency is Drude's, unscreened. All electrons are taken to have one mean free path λ, which isn't calculated. Correlations that make electrons heavier are left out."], "structure": {"cell": {"a": 4.417, "b": 13.491, "c": 8.585}, "sites": [["Mg", "4k", 0, 0, 0.2594], ["Mg", "8n", 0, 0.3303, 0.2678], ["In", "2b", 0.5, 0, 0], ["In", "2c", 0.5, 0, 0.5], ["In", "4i", 0, 0.167, 0], ["Ga", "4j", 0, 0.1675, 0.5]], "relaxed_in": "r²SCAN", "starting_structure": "a calculated one from the Alexandria database"}, "values": {"plasma_frequency_eV": 8.88, "rms_fermi_velocity_1e5_m_per_s": 13.4, "resistivity_times_mean_free_path_1e-16_ohm_m2": 8.76, "lowest_plasma_frequency_eV": 8.21, "highest_plasma_frequency_eV": 9.2, "resistivity_times_mean_free_path_along_best_axis_1e-16_ohm_m2": 8.23, "resistivity_times_mean_free_path_along_worst_axis_1e-16_ohm_m2": 10.0}, "ground_state": {"method": "r²SCAN", "program": "dft", "energy_above_hull_meV_per_atom": 26, "magnetic_order": "none"}, "notes_on_the_results": {"notes": ["The plasma frequency is 9.20 eV along a, 9.20 along b and 8.21 along c, with a root mean square of 8.88. On their own k-mesh, these sums have 0.36 states per eV and atom at the Fermi level.", "The resistivity times λ is 8.23 × 10⁻¹⁶ Ω m² along a, 8.27 along b and 10.0 along c, with a harmonic mean of 8.76."]}, "run_times": {"this_property": ["r²SCAN single point with band energies, 15 runs (12 atoms, 162 k-points): from 9 s (bands at 320 k-points) to 55 s (bands at 1,763 k-points) on 16 vCPUs, summing to 7.0 min.", "BoltzTraP2, band interpolation and Boltzmann transport, 5 runs (12 atoms, 8 bands): from 15 s (168 irreducible k-points) to 52 s (2,568 irreducible k-points) on 4 vCPUs (Intel Xeon), summing to 1.9 min.", "BoltzTraP2, band interpolation and Boltzmann transport (12 atoms, 8 bands, 7,051 irreducible k-points): 7.7 min on 32 vCPUs (AMD EPYC).", "Together these used 6.1 vCPU-hours."]}}